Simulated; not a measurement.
{"formula": "Rb2PaNpTe4", "space_group": "P2/m", "property": "electric field gradients and quadrupole couplings", "method": {"name": "r²SCAN+rVV10", "program": "dft", "known_error": "In our tests on 74 crystals, none a known magnet or with a U, 83 quadrupole couplings lay typically 10% from the measured ones, but small ones can be far off, and in four salts with nearly degenerate d orbitals Fe's Mössbauer splittings were mostly 1.6 to 3 times too large."}, "notes": ["The gradients are for atoms at rest. Vzz is the tensor's principal value of largest size. A coupling is the size of eQVzz/h, for the isotope's tabulated quadrupole moment Q (Stone, IAEA, INDC(NDS)-0833, 2021). A site's number counts its element's sites in the structure's order.", "Spin–orbit coupling is left out, which can move the gradients at and beside Pa, Np and Te. In our tests it moved some heavy elements' by next to nothing, and Bi's in Bi₂Se₃ by over half.", "The gradients are those of the magnetic state, whose order, uneven filling of the orbitals or slight distortion can give a site a gradient or an asymmetry that the structure's symmetry forbids. Where it makes a site's atoms differ, the largest is given. An NQR line leaves out the hyperfine field of that order, which would split it.", "The remaining notes are on the crystal's structure and ground state.", "Few compounds of Pa have been made, so a missing competing phase is likelier than usual.", "A partly filled 5f shell has several states in r²SCAN, and a calculation can end in one that is up to 0.1 eV per atom above the lowest, with another gap and another ranking of the magnetic orders. In our tests, r²SCAN's volumes for metals with moments on uranium, plutonium or americium ran from 6% too small to 15% too large.", "The ground state's moments on protactinium and neptunium are the spins alone, without the orbital moments that spin–orbit coupling brings. The real moments on protactinium and neptunium, and their order, may be quite different, and in many such metals they vanish.", "DFT can miss strong correlation in the 5f bands of protactinium and neptunium, so the real states at the Fermi level may be quite different.", "r²SCAN+rVV10 can give a metal moments that are too large, or that the real one lacks, and can choose the wrong order."], "caution": "Some of these results are doubtful; see the notes after them.", "values": {"sites": {"Rb1": {"Vzz_1e21_V_per_m2": -3.28, "asymmetry": 0.01, "Vzz_axis": "at 46° to its shortest bond (to Te)", "isotope": "87Rb", "quadrupole_coupling_size_MHz": 10.6, "highest_NQR_line_MHz": 5.29}, "Rb2": {"Vzz_1e21_V_per_m2": -3.2, "asymmetry": 0.08, "Vzz_axis": "at 46° to its shortest bond (to Te)", "isotope": "87Rb", "quadrupole_coupling_size_MHz": 10.3, "highest_NQR_line_MHz": 5.17}, "Pa": {"Vzz_1e21_V_per_m2": null}, "Np": {"Vzz_1e21_V_per_m2": null}, "Te1": {"Vzz_1e21_V_per_m2": -0.98, "asymmetry": 0.12}, "Te2": {"Vzz_1e21_V_per_m2": 0.66, "asymmetry": 0.14}}}, "structure": {"cell": {"a": 7.918, "b": 4.495, "c": 8.909, "beta": 106.61}, "sites": [["Rb", "1a", 0, 0, 0], ["Rb", "1e", 0.5, 0.5, 0], ["Pa", "1f", 0, 0.5, 0.5], ["Np", "1g", 0.5, 0, 0.5], ["Te", "2m", 0.235, 0, 0.7083], ["Te", "2n", 0.2605, 0.5, 0.2915]], "relaxed_in": "r²SCAN+rVV10", "starting_structure": "a calculated one from the Alexandria database"}, "ground_state": {"method": "r²SCAN+rVV10", "program": "dft", "energy_above_hull_meV_per_atom": 10, "magnetic_order": "ferromagnetic", "kind_of_order_is_decided_in_this_method": false}, "notes_on_the_results": {"notes": ["In 10²¹ V/m², Vzz comes out as +5.84 (asymmetry 0.78) at Pa and −3.21 (asymmetry 0.66) at Np. That isn't given as a value, since the f shell may be partly filled, and this calculation can't be relied on for which of its orbitals are filled.", "At Te1 and Te2, a coarser mesh of k-points may change the gradient by up to a quarter, or by 0.04 × 10²¹ V/m² where it is small.", "The remaining notes are on the crystal's structure and ground state.", "The magnetic order is undecided, since the lowest states are too close to rank with confidence.", "Spin–orbit coupling takes the ground state's density of states at the Fermi level from 0.27 to 0.10 per eV per atom."]}, "run_times": {"this_property": ["r²SCAN+rVV10 single point with electric field gradients, 2 runs (8 atoms, spin-polarised): 3.5 min (588 k-points) and 12 min (1,296 k-points) on 16 vCPUs (Intel Xeon)."]}}